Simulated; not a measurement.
{"formula": "Sc6Bi2As", "space_group": "P-62m", "property": "electric field gradients and quadrupole couplings", "method": {"name": "r²SCAN", "program": "dft", "known_error": "In our tests on 74 crystals, none a known magnet or with a U, 83 quadrupole couplings lay typically 10% from the measured ones, but small ones can be far off, and in four salts with nearly degenerate d orbitals Fe's Mössbauer splittings were mostly 1.6 to 3 times too large."}, "notes": ["The gradients are for atoms at rest. Vzz is the tensor's principal value of largest size. A coupling is the size of eQVzz/h, for the isotope's tabulated quadrupole moment Q (Stone, IAEA, INDC(NDS)-0833, 2021, and for Bi arXiv:2503.19488). A site's number counts its element's sites in the structure's order. The gradients are calculated with harder PAW data than usual, which can change the gradients at elements other than Bi by about a tenth.", "Spin–orbit coupling is left out, which can move the gradients at and beside Bi. In our tests it moved some heavy elements' by next to nothing, and Bi's in Bi₂Se₃ by over half."], "caution": "Some of these results are doubtful; see the notes after them.", "values": {"sites": {"Sc1": {"Vzz_1e21_V_per_m2": 0.65, "asymmetry": 0.39, "isotope": "45Sc", "quadrupole_coupling_size_MHz": 3.44, "highest_NQR_line_MHz": 0.725}, "Sc2": {"Vzz_1e21_V_per_m2": 1.8, "asymmetry": 0.21, "isotope": "45Sc", "quadrupole_coupling_size_MHz": 9.58, "highest_NQR_line_MHz": 2.04}, "Bi": {"Vzz_1e21_V_per_m2": -0.6, "asymmetry": 0.32, "Vzz_axis": "at right angles to c (towards a neighbouring Sc)", "isotope": "209Bi", "quadrupole_coupling_size_MHz": 6.07, "highest_NQR_line_MHz": 1.0}, "As": {"Vzz_1e21_V_per_m2": -7.5, "asymmetry": 0.02, "isotope": "75As", "quadrupole_coupling_size_MHz": 56.4, "highest_NQR_line_MHz": 28.2}}}, "structure": {"cell": {"a": 7.714, "c": 4}, "sites": [["Sc", "3f", 0.2425, 0, 0], ["Sc", "3g", 0.6107, 0, 0.5], ["Bi", "2c", "1/3", "2/3", 0], ["As", "1b", 0, 0, 0.5]], "relaxed_in": "r²SCAN", "starting_structure": "a calculated one from the Alexandria database"}, "ground_state": {"method": "r²SCAN", "program": "dft", "energy_above_hull_meV_per_atom": 20, "magnetic_order": "antiferromagnetic"}, "notes_on_the_results": {"notes": ["By Löwdin's projections, Bi's p orbital along the axis of Vzz holds 1.35 electrons, and the two across it 1.34 each on average. These counts move charge from anions to cations, so they compare only between sites with like neighbours, and to about 0.03 electron. In our tests an imbalance of under 0.2 electron followed the gradient poorly.", "At Sc1, Sc2 and As, a coarser mesh of k-points may change the gradient by up to a quarter, or by 0.04 × 10²¹ V/m² where it is small.", "The gradients are those of the magnetic state, whose order, uneven filling of the orbitals or slight distortion can give a site a gradient or an asymmetry that the structure's symmetry forbids. Where it makes a site's atoms differ, the largest is given. Vzz runs from −0.57 to +0.65 at Sc1. An NQR line leaves out the hyperfine field of that order, which would split it.", "The remaining notes are on the crystal's structure and ground state.", "DFT often gives a metal weak moments that the real one lacks, so this one's may not be real."]}, "run_times": {"this_property": ["r²SCAN single point with electric field gradients, 2 runs (18 atoms, spin-polarised, 800 eV cutoff): 5.8 min (240 k-points) and 12 min (504 k-points) on 16 vCPUs (AMD EPYC).", "r²SCAN single point (18 atoms, 7×7×7 k-mesh, spin-polarised): 2.0 min on 16 vCPUs (AMD EPYC).", "Together these used 5.3 vCPU-hours."]}}